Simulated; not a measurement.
{"formula": "MnNi12Ga3", "space_group": "P4/mmm", "property": "relaxed structure and formation energy", "method": {"name": "r²SCAN", "program": "dft", "known_error": "On magnetic metals in our tests, it missed measured formation enthalpies by 0.08 eV per atom and volumes by 2% on average. Its competing phases and elements may have used any of our builds. Put on one zero, their energies agreed within 0.13 meV per atom in nine of ten, but about one magnetic run in fifty ended in another state."}, "notes": ["A learned potential took the relaxation's first steps, and DFT finished it. No distortion of lower symmetry was looked for, except any that an order of spins or orbitals brings, so the crystal may be unstable against one.", "The hull is built from a list of measured and predicted phases of these elements, in the same method. Most of those were relaxed by a learned potential and then loosely by DFT, which in a few left the potential's cell as it was.", "In our tests the cohesive energies of 22 transition metals missed by 0.4 eV per atom on average, and a compound carries its elements' errors in proportion.", "The states at the Fermi level are averaged over about 0.1 eV.", "A label such as Ni1 counts that element's sites, in the structure's order.", "The formation energy is relative to antiferromagnetic δ-Mn (lower in r²SCAN than its usual form), ferromagnetic fcc Ni and α-Ga.", "Our list of phases has no other structure of this formula, so none was compared.", "r²SCAN can give a metal moments that are too large, or that the real one lacks, and can choose the wrong order."], "structure": {"cell": {"a": 3.547, "c": 14.122}, "sites": [["Mn", "1a", 0, 0, 0], ["Ni", "1c", 0.5, 0.5, 0], ["Ni", "1d", 0.5, 0.5, 0.5], ["Ni", "2h", 0.5, 0.5, 0.2505], ["Ni", "4i", 0, 0.5, 0.1255], ["Ni", "4i", 0, 0.5, 0.3748], ["Ga", "1b", 0, 0, 0.5], ["Ga", "2g", 0, 0, 0.2503]], "relaxed_in": "r²SCAN", "before_relaxation": {"source": "a calculated one from the Alexandria database", "space_group": "P4/mmm", "cell": {"a": 3.584, "c": 14.155}, "sites": [["Mn", "1a", 0, 0, 0], ["Ni", "1c", 0.5, 0.5, 0], ["Ni", "1d", 0.5, 0.5, 0.5], ["Ni", "2h", 0.5, 0.5, 0.2481], ["Ni", "4i", 0, 0.5, 0.1232], ["Ni", "4i", 0, 0.5, 0.3739], ["Ga", "1b", 0, 0, 0.5], ["Ga", "2g", 0, 0, 0.2497]]}}, "values": {"formation_energy_eV_per_atom": -0.254, "energy_above_hull_meV_per_atom": 5, "cohesive_energy_eV_per_atom": 4.48, "band_gap_eV": 0.0, "states_at_fermi_level_per_eV_per_atom": 0.54, "unenhanced_sommerfeld_coefficient_mJ_per_K2_per_mol_of_atoms": 1.28, "density_g_per_cm3": 9.05, "volume_Å3_per_atom": 11.11, "magnetic_order": "ferromagnetic", "kind_of_order_is_decided_in_this_method": true, "net_moment_μB_per_formula_unit": 8.36, "dimensions_of_bonding": 3, "is_polar": false, "nearest_neighbours_Å": {"Ni–Ga": 2.5, "Ni–Ni": 2.5, "Mn–Ni": 2.51}, "neighbours": {"Mn": "12 Ni at 2.51 Å [cuboctahedron]", "Ni1": "8 Ni at 2.51 Å and 4 Mn at 2.51 Å [cuboctahedron]", "Ni2, Ni3 and Ni5": "8 Ni at 2.50 to 2.51 Å and 4 Ga at 2.50 to 2.51 Å [cuboctahedron]", "Ni4": "2 Ga at 2.50 Å, 8 Ni (2 at 2.50 and 6 at 2.51 Å) and 2 Mn at 2.51 Å [cuboctahedron]", "Ga1 and Ga2": "12 Ni at 2.50 to 2.51 Å [cuboctahedron]"}, "shortest_distances_of_other_pairs_Å": {"Ga–Ga": 3.53, "Mn–Ga": 3.53, "Mn–Mn": 3.55}, "lowest_mixture_of_other_formulas": [{"formula": "Ni3Ga", "space_group": "Pm-3m", "share_of_atoms": 0.75, "formation_energy_eV_per_atom": -0.278, "structure_is_from": "the Materials Project"}, {"formula": "MnNi3", "space_group": "Pm-3m", "share_of_atoms": 0.25, "formation_energy_eV_per_atom": -0.203, "structure_is_from": "the Materials Project"}], "energy_above_that_mixture_meV_per_atom": 5}, "notes_on_the_results": {"notes": ["The relaxed crystal is itself among the listed phases, one from Alexandria."]}, "run_times": {"relaxation_and_ground_state": ["The learned potential PET-OMat, first guess at the structure, which DFT may not use (16 atoms): 12 s on 4 vCPUs (AMD EPYC).", "r²SCAN single point, 3 runs (16 atoms, spin-polarised): from 15 s (50 k-points) to 3.4 min (256 k-points, light settings) on 4 vCPUs (AMD EPYC), summing to 4.1 min.", "r²SCAN single point, 10 runs (spin-polarised): from 12 s (16 atoms, 484 k-points, light settings) to 3.0 min (64 atoms, 64 k-points, light settings) on 16 vCPUs (AMD EPYC), summing to 12 min.", "r²SCAN relaxation, 3 runs (spin-polarised): from 34 s (16 atoms, 256 k-points, 5 steps) to 3.2 min (64 atoms, 121 k-points, 4 steps) on 16 vCPUs, summing to 4.4 min.", "r²SCAN single point (32 atoms, 128 k-points, spin-polarised, light settings): 57 s on 16 vCPUs (AMD EPYC).", "r²SCAN single point with band energies (16 atoms, 1,176 k-points, bands at 141 k-points, spin-polarised): 58 s on 16 vCPUs (AMD EPYC).", "Together these used 5.3 vCPU-hours."]}}